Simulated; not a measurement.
{"formula": "CoGeO3", "space_group": "R-3", "property": "electric field gradients and quadrupole couplings", "method": {"name": "r²SCAN+U (U = 2.3 eV on Co)", "program": "dft", "known_error": "In our tests on 74 crystals, none a known magnet or with a U, 83 quadrupole couplings lay typically 10% from the measured ones, but small ones can be far off, and in four salts with nearly degenerate d orbitals Fe's Mössbauer splittings were mostly 1.6 to 3 times too large."}, "notes": ["The gradients are for atoms at rest. Vzz is the tensor's principal value of largest size. A coupling is the size of eQVzz/h, for the isotope's tabulated quadrupole moment Q (Stone, IAEA, INDC(NDS)-0833, 2021).", "The gradients are those of the magnetic state, whose order, uneven filling of the orbitals or slight distortion can give a site a gradient or an asymmetry that the structure's symmetry forbids. Where it makes a site's atoms differ, the largest is given. An NQR line leaves out the hyperfine field of that order, which would split it.", "The remaining notes are on the crystal's structure and ground state.", "In our tests on oxides, the gap in r²SCAN with a U missed measured ones by 0.5 eV on average, and was about as often too wide as too narrow.", "r²SCAN+U can choose the wrong magnetic order, or give one to a crystal that really has none."], "caution": "The crystal's structure or ground state is in some doubt; see the notes after the results.", "values": {"sites": {"Co": {"Vzz_1e21_V_per_m2": 9.92, "asymmetry": 0.0, "Vzz_axis": "along c", "isotope": "59Co", "quadrupole_coupling_size_MHz": 101, "highest_NQR_line_MHz": 21.6}, "Ge": {"Vzz_1e21_V_per_m2": 2.02, "asymmetry": 0.0, "isotope": "73Ge", "quadrupole_coupling_size_MHz": 9.58, "highest_NQR_line_MHz": 1.6}, "O": {"Vzz_1e21_V_per_m2": -7.36, "asymmetry": 0.5, "isotope": "17O", "quadrupole_coupling_size_MHz": 4.56, "highest_NQR_line_MHz": 1.31}}}, "structure": {"cell": {"a": 4.967, "c": 13.887}, "sites": [["Co", "6c", 0, 0, 0.1382], ["Ge", "6c", 0, 0, 0.3451], ["O", "18f", 0.0161, 0.3764, 0.924]], "relaxed_in": "r²SCAN+U (U = 2.3 eV on Co)", "starting_structure": "a calculated one from the Alexandria database"}, "ground_state": {"method": "r²SCAN+U", "program": "dft", "energy_above_hull_meV_per_atom": 4, "magnetic_order": "antiferromagnetic"}, "notes_on_the_results": {"notes": ["By Löwdin's projections, Co's d orbitals hold 7.23 electrons, and dxy + dx²−y² − (dxz + dyz)/2 − dz² is +0.32, with z along the axis of Vzz. These counts move charge from anions to cations, so they compare only between sites with like neighbours, and to about 0.03 electron. A positive imbalance makes Vzz more positive, but uneven p orbitals, which aren't counted, often outweigh it.", "The remaining notes are on the crystal's structure and ground state.", "The electrons with a U may settle in several states, and this is the lowest that a search found in this cell."]}, "run_times": {"this_property": ["r²SCAN+U single point with electric field gradients (20 atoms, 256 k-points, spin-polarised): 11 s on 16 vCPUs (AMD EPYC).", "r²SCAN+U single point (20 atoms, 256 k-points, spin-polarised): 19 s on 16 vCPUs (AMD EPYC).", "Together these used 8.0 vCPU-minutes."]}}